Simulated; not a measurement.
{"material": "amorphous Al₅₆Lu₃₃Si₁₁ oxynitride with 50% N", "nominal_atomic_percent": {"Al": 24.96, "Lu": 14.71, "N": 27.72, "O": 27.72, "Si": 4.9}, "how_its_cells_were_made": "The learned potential PET-MAD-S 1.6 cooled 6 melts of about 101 atoms (starting temperature 3600 to 4100 K) at 80 to 90 K/ps, with its pressure corrected to DFT's, to 45% of their starting temperature, and then to 300 K in a few ps. VASP, in r²SCAN+rVV10 without spin, then relaxed each glass's atoms and volume at 0 K. Springs kept the hot anions from pairing. So fast a quench leaves more disorder than a real glass has, and the composition may really crystallise or unmix.", "cell": "Number 1 of 6. One cell's values scatter about the glass's.", "atoms_in_the_cell": {"Al": 25, "Lu": 15, "N": 28, "O": 28, "Si": 5}, "structure": {"method": "A learned potential's quench, last relaxed in r²SCAN+rVV10 by our DFT code.", "cubic_cell_side_angstrom": 10.756, "positions_angstrom": {"Al": [[8.83, 6.35, 8.61], [8.8, 9.99, 10.58], [9.96, 5.3, 5.74], [1.46, 4.9, 3.59], [8.22, 7.76, 5.72], [3.41, 10.36, 2.7], [6.55, 4.25, 9.14], [9.96, 6.92, 3.26], [8.25, 1.42, 8.6], [8.13, 3.75, 6.62], [8.7, 2.98, 3.52], [7.03, 7.91, 1.97], [4.36, 4.95, 4.52], [10.61, 1.56, 7.28], [0.17, 8.2, 6.26], [1.23, 9.43, 3.5], [0.67, 9.68, 8.81], [5.58, 1.33, 10.17], [4.95, 3.85, 6.69], [6.22, 9.67, 9.2], [7.69, 0.78, 5.56], [7.9, 2.56, 0.56], [0.09, 3.75, 1.6], [7.33, 5.75, 4.03], [1.13, 6.79, 8.69]], "Lu": [[10.68, 4.01, 9.08], [3.46, 1.05, 8.12], [3.12, 1.92, 1.35], [3.93, 8.58, 10.69], [6.87, 0.07, 2.02], [2.84, 7.47, 5.36], [4.12, 5.88, 1.79], [5.77, 6.75, 7.21], [2.12, 3.14, 5.91], [0.74, 7.65, 0.63], [8.8, 5.58, 0.8], [3.33, 3.99, 9.66], [5.73, 3.03, 2.81], [5.84, 9.17, 5.07], [0.02, 1.13, 0.69]], "N": [[0.57, 1.38, 5.35], [7.96, 9.69, 5.97], [4.55, 0.97, 3.17], [9.87, 7.1, 5.14], [1.36, 0.24, 7.72], [8.59, 1.86, 6.81], [1.44, 0.4, 2.73], [7.96, 7.61, 7.59], [8.49, 4.35, 4.8], [6.54, 4.33, 7.3], [4.62, 3.12, 4.98], [1.23, 9.34, 5.32], [3.83, 1.91, 10.1], [3.18, 0.87, 5.79], [10.29, 6.51, 9.86], [7.51, 5.78, 9.83], [7.12, 2.51, 9.6], [6.68, 7.07, 5.14], [10.25, 2.37, 2.72], [10.2, 9.01, 7.7], [8.23, 6.67, 2.63], [0.15, 5.45, 2.31], [5.01, 5.23, 9.71], [8.0, 10.24, 8.92], [5.53, 7.97, 9.16], [3.0, 5.83, 3.74], [9.41, 4.91, 7.48], [5.67, 7.18, 0.97]], "O": [[5.35, 0.26, 8.5], [4.44, 8.28, 6.32], [1.77, 8.36, 9.43], [0.17, 8.31, 2.64], [1.87, 3.05, 3.53], [3.27, 10.28, 0.98], [8.09, 9.04, 1.07], [7.8, 3.64, 2.06], [3.65, 3.16, 7.62], [1.36, 7.07, 6.96], [5.74, 5.13, 3.41], [1.73, 5.19, 9.05], [9.56, 3.56, 0.29], [6.23, 9.1, 3.01], [0.77, 4.72, 5.2], [7.71, 1.5, 3.85], [6.22, 1.9, 1.1], [3.0, 8.87, 3.48], [0.89, 2.96, 7.56], [5.86, 0.67, 5.54], [10.61, 9.89, 10.49], [9.98, 1.65, 9.09], [4.1, 3.77, 1.61], [2.72, 7.06, 0.79], [4.21, 5.46, 6.2], [1.31, 2.93, 0.55], [8.65, 0.85, 0.73], [5.91, 10.36, 0.08]], "Si": [[4.5, 1.37, 4.86], [8.54, 9.23, 7.61], [1.64, 0.11, 5.99], [0.78, 1.72, 3.66], [5.97, 6.6, 10.14]]}}, "density": {"method": "The volume that VASP's r²SCAN+rVV10 gave after the learned potential's quench.", "known_error": "It was 4% from the measured density (root mean square) in 45 oxide glasses and dense films.", "g_per_cm3": 5.71}, "thermal_conductivity": {"method": "Calculated by the harmonic theory of Allen and Feldman, in r²SCAN+rVV10 without spin, by our plane-wave PAW DFT code. That relaxed the cell's atoms again at its volume, to 0.003 eV/Å, and found its force constants by perturbation theory, at 500 eV and Γ. They were interpolated to 4×4×4 wavevectors, with the long-ranged forces of the Born charges. A mode's diffusivity sums its couplings to the others by the heat flux, and we gave that sum's delta function a Gaussian's standard deviation of 1.4 meV, which is four spacings of the lower half of the modes. The modes have Bose–Einstein statistics, and the structure is frozen at every temperature. Anharmonicity, the long free paths of sound waves, any electrons' heat and a film's interfaces are left out.", "known_error": "It usually reads low, and it failed its check on films. For about 55 bulk oxide glasses at room temperature, it gave a median 0.8 of the measured value, and 0.65 to 1.1 for eight in ten. About a quarter of those were measured as diffusivities, which we multiplied by our own heat capacities. For 19 oxide and nitride films the median was 0.8 too, but that range was 0.5 to 1.6, and it predicted the changes between one laboratory's films no better than assuming none. In–Zn and In–Ga–Zn oxides read 0.45 to 0.75, and no oxide of Hf or Zr could be checked. Other temperatures are nearly unchecked, and the cold values can be much lower still, as Si₃N₄'s was at 100 K.", "at_300_k_w_per_m_k": 0.76, "along_x_y_and_z_at_300_k_w_per_m_k": [0.706, 0.822, 0.752], "by_temperature_w_per_m_k": {"100 K": 0.295, "150 K": 0.456, "200 K": 0.586, "250 K": 0.686, "300 K": 0.76, "400 K": 0.857, "500 K": 0.914, "600 K": 0.948}}, "dielectric_response": {"method": "Perturbation theory in r²SCAN+rVV10 by our DFT code, on a shifted 2×2×2 mesh, with the ions' part from the harmonic modes at Γ. One soft mode can dominate that part in a cell.", "known_error": "These weren't themselves checked against measurements. In 356 oxide cells both constants were a median 2% above those of a method in VASP, whose static constant erred by about 25% against measured oxides. That one was 1.6 to 1.8 times too high for five of nine films with much La or Zr, and only 0.4 to 0.6 of the four highest measured constants, those of Nb₂O₅, SrTa₂O₆, LaLuO₃ and a bismuth borate.", "electronic_dielectric_constant": 4.01, "static_dielectric_constant": 13.8, "mean_born_charges_e": {"Al": 2.63, "Lu": 3.48, "N": -2.53, "O": -2.22, "Si": 2.96}}, "run_times": ["r²SCAN+rVV10 relaxation, perturbation theory with a field and Allen–Feldman sums in our DFT code (101 atoms): 495 s on 16 vCPUs (AMD EPYC)."]}